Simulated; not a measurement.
{"film": "amorphous HfAl₂O₅", "gas": "H₂", "method": "Plane-wave PAW DFT in VASP 6.6.1, at Γ, in fixed periodic cells with one neutral molecule or atom of the gas. The learned potential PET-MAD-S 1.6, with D3, proposed the sites and paths, and chose the optimiser's steps. Any structure here was then relaxed on r²SCAN+rVV10's own forces, with a cutoff of 400 eV and VASP's standard PAW datasets for most non-metals. Those settings also gave the vibrations, and leave multiple bonds such as N₂'s about 1% too long. Energies are single points at those structures, with more accurate datasets and a cutoff of 600 eV, in r²SCAN+rVV10, rev-vdW-DF2, PBE0-D3(BJ) and r²SCAN. The last lacks long-range dispersion, and any of them may prefer another site or path than the first's. Spin is assumed to be absent. Energies have no zero-point or thermal term, unless they say so.", "cells": "The film is modelled by 6 periodic cells, with no surface, which were chosen from 8 for a low energy and a wide gap. First the learned potential PET-MAD-S 1.6 quenched them from the melt at a median of about 70 K/ps, with springs to keep hot anions from pairing. r²SCAN, in an earlier build of our DFT code, then aged each by keeping whichever of over 100 local disturbances lowered it, and r²SCAN+rVV10 relaxed it to zero stress. This case tried 5 of them, with their atoms relaxed again in VASP.", "check_against_measurements": "This case has no verdict of its own. r²SCAN+rVV10's medians, with zero-point energy, were compared with measurements by marks that were set beforehand. For He, Ne, H₂, O₂, Ar and N₂ in plain, melt-quenched amorphous SiO₂ they're 0.07 eV from silica glass's heats of solution on average, and five bind too strongly. That passes the mark of 0.1 eV, but is 64% of their mean size, so it shows little more than that they're small. SiO₂ of ordinary density that was built by bond switching does the same.", "known_errors": "These are in r²SCAN+rVV10, with percentages of the values' mean size. A case's cells scatter by 0.12 eV (33%) on average, as a standard deviation, so a median of five is itself rough. In cells of 22 films, nearly all of light elements, eight k-points, relaxing at the final settings, or single points in a second code (our DFT code) each moved the value by at most 0.006 eV (under 2%) on average, as did eight copies of the cell with one molecule, in the learned potential. A harder search from another seed found a site more than 0.05 eV lower in 1 of 30 cells, by 0.38 eV (57% of that one).", "film_alone": {"atoms_in_a_cell": {"Al": 28, "Hf": 14, "O": 70}, "density_g_per_cm3": 5.81, "median_gap_at_Γ_eV": {"r²SCAN+rVV10": 4.54, "rev-vdW-DF2": 3.98, "PBE0-D3(BJ)": 6.43, "r²SCAN": 4.63}}, "definitions": "A cell's energy of solution is that of moving one molecule or atom from the vacuum to the lowest site found in that cell, and is negative where it binds. The gas has to stay whole, with no new covalent bond, though it may bind to a metal's ion, and H₂O, NH₃, HF and H₂ to any cation. The potential relaxed it from dozens of starts in each cell, and r²SCAN+rVV10 from the lowest few of those. A real film also has rare sites that cells so small lack, which could hold the first of a gas more tightly. The gas's vibrations are harmonic, with the film held. One whose force constant is negative or under 0.05 eV/Å² is listed as soft, and is raised to that wherever it's used. The film's strain energy is that of its atoms as they stand, with the gas taken away, minus the relaxed film's. Two of the film's atoms count as bonded up to 0.33 Å beyond their covalent radii's sum, but not a metal to a metal, Si or Ge, nor two cations that only share an edge. A bond is listed as broken or made only if their distance also changes by more than 0.5 Å.", "cells_with_a_value": 5, "doubts": ["Some of these results are doubtful; see the notes after them."], "free_gas_in_r²SCAN+rVV10": {"bonds_Å": [0.742], "wavenumbers_per_cm": [4400]}, "median_energy_of_solution_eV": {"r²SCAN+rVV10": 0.24, "rev-vdW-DF2": 0.33, "PBE0-D3(BJ)": 0.19, "r²SCAN": 0.36}, "methods_with_dispersion_agree": {"on_the_sign": true, "spread_eV": 0.14, "as_a_percent_of_r²SCAN+rVV10's": 58}, "r²SCAN+rVV10's_median_with_the_gas's_zero-point_energy_eV": 0.42, "by_cell": {"cell 1": {"energy_above_the_free_gas_eV": {"r²SCAN+rVV10": 0.54, "rev-vdW-DF2": 0.62, "PBE0-D3(BJ)": 0.49, "r²SCAN": 0.67}, "r²SCAN+rVV10": {"zero-point_energy_above_the_free_gas's_eV": 0.18, "gas's_wavenumbers_per_cm": [360, 440, 570, 770, 910, 4250], "gas's_bonds_Å": [0.751], "nearest_contacts_Å": "H···O 2.10, H···O 2.15, H···O 2.16, H···Hf 2.30, H···O 2.48, H···O 2.50", "gas's_Bader_charge": -0.01, "from_its_centre_to_the_untouched_film's_nearest_atom_Å": 1.88, "film's_largest_move_Å": "O 0.47", "film's_strain_energy_eV": 0.26, "film's_bonds_changed": "none", "gas's_atoms_from_its_centre_Å": "H 0.37 0.00 -0.02; H -0.37 0.00 0.02", "film's_atoms_within_4_Å_of_that_centre": "Hf 0.15 2.19 -0.67; O 1.48 1.03 -1.48; O -1.68 -1.67 -0.30; O -2.21 1.12 -0.07; O -0.21 2.03 1.42; O -0.83 -0.17 2.47; O 0.58 -2.36 1.02; O 2.15 -0.02 1.89; Al 0.80 0.95 2.59; O -0.18 -0.95 -2.73; Hf -1.37 -2.01 1.75; Al -1.19 -2.17 -1.90; Al 2.30 -1.78 1.27; Hf 1.87 -0.43 -2.71; O -1.30 1.76 -2.58; Hf -3.44 -0.51 -0.40; O 2.38 -2.05 -1.66; Hf -2.25 2.13 1.80; Al -1.43 0.15 -3.32; O 1.52 3.34 0.22; O -2.72 -0.76 -2.56; O -0.13 -3.54 -1.44; O -1.48 3.54 -0.39; O -3.35 -1.54 1.34; O 3.76 -1.10 0.44; Al 0.83 -3.89 0.05"}}, "cell 2": {"energy_above_the_free_gas_eV": {"r²SCAN+rVV10": 0.34, "rev-vdW-DF2": 0.41, "PBE0-D3(BJ)": 0.26, "r²SCAN": 0.46}, "r²SCAN+rVV10": {"zero-point_energy_above_the_free_gas's_eV": 0.15, "gas's_wavenumbers_per_cm": [350, 400, 480, 570, 740, 4330], "gas's_bonds_Å": [0.745], "nearest_contacts_Å": "H···O 2.01, H···O 2.33, H···O 2.41, H···O 2.42, H···O 2.44, H···Al 2.52", "gas's_Bader_charge": -0.03, "from_its_centre_to_the_untouched_film's_nearest_atom_Å": 2.29, "film's_largest_move_Å": "O 0.07", "film's_strain_energy_eV": 0.05, "film's_bonds_changed": "none", "gas's_atoms_from_its_centre_Å": "H 0.22 -0.30 0.00; H -0.22 0.30 0.00", "film's_atoms_within_4_Å_of_that_centre": "O 2.06 -1.10 0.21; Al -1.64 -1.26 1.39; O -1.39 0.97 -1.91; O -2.48 -0.63 -0.02; O 1.80 1.70 -0.69; O -0.02 -1.54 2.07; Al -1.90 -0.70 -1.67; O -1.65 1.55 1.49; O -0.75 -1.96 -1.91; O 1.47 0.84 2.28; Al 2.80 0.29 -0.64; Al 1.79 -1.02 2.12; Al -0.06 1.79 2.39; Hf -2.31 2.25 -0.41; Al 1.95 -2.85 -0.02; O -0.74 3.38 -0.40; Al -0.27 1.39 -3.19; O 0.83 -0.02 -3.55; O 0.33 -3.67 0.04; O -1.97 -2.98 1.20; Hf 1.09 3.46 -1.10; O -2.59 -0.74 2.75; Al 0.42 -1.99 -3.28; O 3.13 -0.02 -2.32; O 1.90 -2.51 -2.41"}}, "cell 3": {"energy_above_the_free_gas_eV": {"r²SCAN+rVV10": 0.22, "rev-vdW-DF2": 0.29, "PBE0-D3(BJ)": 0.17, "r²SCAN": 0.36}, "r²SCAN+rVV10": {"zero-point_energy_above_the_free_gas's_eV": 0.17, "gas's_wavenumbers_per_cm": [350, 530, 570, 630, 890, 4220], "gas's_bonds_Å": [0.753], "nearest_contacts_Å": "H···O 2.03, H···O 2.29, H···O 2.36, H···Hf 2.40, H···O 2.41, H···O 2.51", "gas's_Bader_charge": -0.02, "from_its_centre_to_the_untouched_film's_nearest_atom_Å": 2.27, "film's_largest_move_Å": "O 0.20", "film's_strain_energy_eV": 0.11, "film's_bonds_changed": "none", "gas's_atoms_from_its_centre_Å": "H -0.10 0.03 0.36; H 0.10 -0.03 -0.36", "film's_atoms_within_4_Å_of_that_centre": "O -1.32 0.31 1.96; Hf 0.94 2.19 0.00; O 0.09 1.78 -1.77; O 2.30 0.76 0.74; O -0.84 -1.94 -1.49; O -1.28 2.35 0.16; O 1.47 -0.31 -2.26; O 1.04 -1.33 2.14; O 2.05 -1.88 -0.44; Al -2.09 -2.10 -0.26; Al 0.93 -2.05 -1.96; O -2.97 -0.56 -0.49; Al -1.68 2.08 -1.59; Al -0.66 -1.50 2.65; O 0.65 2.26 2.05; Hf -3.02 0.85 0.99; O -1.91 -2.22 1.57; Al -0.18 1.04 3.19; Al 2.48 -0.06 2.31; Hf 3.19 -0.15 -1.16; Al 0.64 0.92 -3.26; Al 2.10 -2.50 1.24; O 2.80 2.04 -1.05; O -2.19 1.01 -2.89"}}, "cell 4": {"energy_above_the_free_gas_eV": {"r²SCAN+rVV10": 0.24, "rev-vdW-DF2": 0.33, "PBE0-D3(BJ)": 0.19, "r²SCAN": 0.36}, "r²SCAN+rVV10": {"zero-point_energy_above_the_free_gas's_eV": 0.18, "gas's_wavenumbers_per_cm": [420, 510, 610, 730, 970, 4100], "gas's_bonds_Å": [0.76], "nearest_contacts_Å": "H···O 2.27, H···Hf 2.31, H···O 2.32, H···O 2.36, H···O 2.37, H···Al 2.44", "gas's_Bader_charge": -0.03, "from_its_centre_to_the_untouched_film's_nearest_atom_Å": 2.3, "film's_largest_move_Å": "O 0.12", "film's_strain_energy_eV": 0.06, "film's_bonds_changed": "none", "gas's_atoms_from_its_centre_Å": "H -0.12 -0.24 0.27; H 0.12 0.24 -0.27", "film's_atoms_within_4_Å_of_that_centre": "Hf 2.24 -0.48 0.30; Al -1.81 -0.32 -1.66; O -1.87 -1.63 -0.36; O 1.53 0.56 1.90; O 0.97 2.34 -0.12; O -0.23 -1.28 -2.19; O -0.95 1.21 -2.14; O -0.15 -2.39 1.24; O -1.76 1.62 1.33; Hf 0.20 2.11 1.83; Hf -0.18 -2.81 -0.81; O 2.31 0.07 -1.85; O 1.90 -2.27 -0.43; Al -0.05 2.59 -1.55; O -3.13 0.69 -0.83; Al 1.23 -0.77 -3.04; Hf -2.25 -2.24 1.61; Al -2.18 0.95 2.89; O 2.57 -1.58 2.21; O -0.62 1.11 3.64"}}, "cell 5": {"energy_above_the_free_gas_eV": {"r²SCAN+rVV10": 0.13, "rev-vdW-DF2": 0.21, "PBE0-D3(BJ)": 0.08, "r²SCAN": 0.25}, "r²SCAN+rVV10": {"zero-point_energy_above_the_free_gas's_eV": 0.14, "gas's_wavenumbers_per_cm": [220, 420, 470, 570, 610, 4300], "gas's_bonds_Å": [0.748], "nearest_contacts_Å": "H···O 2.16, H···O 2.18, H···O 2.55, H···O 2.58, H···O 2.61, H···O 2.69", "gas's_Bader_charge": -0.01, "from_its_centre_to_the_untouched_film's_nearest_atom_Å": 2.39, "film's_largest_move_Å": "O 0.12", "film's_strain_energy_eV": 0.05, "film's_bonds_changed": "none", "gas's_atoms_from_its_centre_Å": "H 0.20 0.29 0.13; H -0.20 -0.29 -0.13", "film's_atoms_within_4_Å_of_that_centre": "O -0.15 -1.91 -1.58; O 1.44 1.87 0.91; O -1.89 1.05 1.36; O 2.41 -1.23 -0.23; O 1.64 1.37 -1.72; O -1.58 -2.21 0.98; O -0.68 2.60 -1.06; Al -2.44 -0.71 1.46; Hf 1.75 -1.31 -2.01; Al -2.00 2.21 0.02; O 1.02 -2.18 2.27; Hf 0.07 1.76 -2.94; O -1.69 0.59 -2.95; Al 2.22 -2.50 0.92; Hf 1.24 3.31 -0.39; O 0.61 -0.28 -3.50; Al -1.48 1.15 3.12; O -1.77 -0.57 3.14; O -3.30 1.35 -0.87; Hf 2.04 1.48 2.67; Al -0.58 -2.87 2.31; Hf -1.02 -3.52 -0.73; O 0.12 1.81 3.35; Hf -1.16 -1.47 -3.41; O 1.09 -3.76 0.06"}}}, "notes_on_the_results": {"doubts": ["The gas broke up or bonded to the film in 34 of the learned potential's 1214 relaxations to a site. Those runs are left out. Many starts force it into tight places, so that share isn't a likelihood. Such a reaction could hold it more tightly, or carry it through in another form."]}, "run_times": ["r²SCAN+rVV10 relaxation and vibrations of the free gas, in VASP (2 atoms): 198 s on 16 vCPUs (AMD EPYC).", "single points in r²SCAN+rVV10, then rev-vdW-DF2, then r²SCAN, then PBE0-D3(BJ), in VASP, 15 runs (2 to 114 atoms): 162 to 2,817 s each on 16 vCPUs (AMD EPYC, Intel Xeon).", "r²SCAN+rVV10 relaxation of the film alone, in VASP, 10 runs (112 atoms): 220 to 829 s each on 16 vCPUs (AMD EPYC, Intel Xeon).", "the search for sites and paths with the learned potential PET-MAD-S 1.6, 5 runs (114 atoms): 2,715 to 7,511 s each on 16 vCPUs (AMD EPYC).", "r²SCAN+rVV10 relaxation of the gas at a site, in VASP, 18 runs (114 atoms): 157 to 358 s each on 16 vCPUs (AMD EPYC, Intel Xeon).", "r²SCAN+rVV10 search for the saddle at a top, in VASP, 24 runs (114 atoms): 349 to 4,575 s each on 16 vCPUs (AMD EPYC, Intel Xeon).", "r²SCAN+rVV10 relaxations from both sides of the highest top, in VASP, 4 runs (114 atoms): 1,219 to 2,047 s each on 16 vCPUs (AMD EPYC).", "single points in r²SCAN+rVV10, in VASP, 9 runs (112 atoms): 246 to 711 s each on 16 vCPUs (AMD EPYC, Intel Xeon).", "r²SCAN+rVV10 vibrations of the gas in the held film, in VASP, 9 runs (114 atoms): 601 to 913 s each on 16 vCPUs (AMD EPYC, Intel Xeon)."]}